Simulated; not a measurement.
{"formula": "ScCo6Ge4", "space_group": "P-6m2", "property": "Bader charges", "method": {"name": "r²SCAN, with Bader's analysis of the density", "program": "our DFT code", "known_error": "In our tests on over 100 crystals, our DFT code's and VASP's mean charges of an element differed by 0.01 e in the median, and by about 0.3 e at most, in perchlorates, where our DFT code's match a calculation with all the electrons."}, "notes": ["Sites are numbered by element in the order of the structure's list, and are given only where an element's atoms differ by 0.05 e or more.", "A Bader charge is not an oxidation state: in a salt it's usually smaller, and in an alloy it also counts how the atoms share the space.", "Our own script averages the atoms' charges, and gives any maximum of the density on a bond between two like atoms of a non-metal or metalloid to those atoms.", "Electrons between the atoms, as in an electride, count as an atom's unless the density has a maximum there.", "The remaining notes are on the crystal's structure and ground state.", "r²SCAN puts the magnetic metals Cr, Fe and Co too low in energy beside many of their compounds, so one that has been made can seem unstable, most of all where that element is among its competing phases.", "r²SCAN can give a metal moments that are too large, or that the real one lacks, and can choose the wrong order."], "caution": "The crystal's structure or ground state is in some doubt; see the notes after the results.", "structure": {"cell": {"a": 6.706, "c": 3.645}, "sites": [["Sc", "1a", 0, 0, 0], ["Co", "3j", 0.5375, 0.4625, 0], ["Co", "3k", 0.206, 0.794, 0.5], ["Ge", "1c", "1/3", "2/3", 0], ["Ge", "3k", 0.8106, 0.1894, 0.5]], "relaxed_in": "r²SCAN", "starting_structure": "a calculated one, made by putting other elements into a structure from the Materials Project or the Crystallography Open Database and relaxing it with the learned potential PET-OMat"}, "values": {"mean_charges_e": {"Sc": 1.62, "Co": -0.12, "Ge": -0.23}, "charges_of_unlike_sites_e": {"Co1": -0.05, "Co2": -0.19, "Ge1": -0.09, "Ge2": -0.27}, "mean_basin_volumes_Å3": {"Sc": 11.0, "Co": 12.0, "Ge": 14.7}}, "ground_state": {"method": "r²SCAN", "program": "our DFT code", "energy_above_hull_meV_per_atom": 49, "magnetic_order": "antiferromagnetic"}, "notes_on_the_results": {"notes": ["The remaining notes are on the crystal's structure and ground state.", "In its magnetic order, a distortion shifts atoms by up to 0.03 Å, which is averaged out in the structure that is given."]}, "run_times": {"this_property": ["Our DFT code, r²SCAN single point with Bader charges (22 atoms, 448 k-points, spin-polarised): 4.3 min on 16 vCPUs (AMD EPYC)."]}}